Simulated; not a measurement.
{"material": "amorphous Ta₀.₈Al₀.₂O₂.₃ on SiGe₃", "family": "amorphous insulators on silicon, germanium and other cubic channels", "design": {"channel": "SiGe3", "host": "Ta", "guest": "Al", "share": 0.2, "nitrogen": 0}, "what": "band alignment of amorphous Ta₀.₈Al₀.₂O₂.₃ and SiGe₃(001), as the mean of 10 stacks", "method": "A stack is periodic, with two abrupt interfaces on SiGe₃(001), and has no native oxide, interlayer, hydrogen or fixed charge. The insulator has just enough extra anions to take the electrons of the faces' cut bonds. The channel is an unstrained, ordered cell of eight atoms, and not a random alloy. The insulator was melted and quenched between the faces by the learned potential PET-MAD, with every mass set to 25 u, under restraints that keep the channel whole, its back bonds free of anions, the anions apart and the film unpolarised. Then r²SCAN relaxed it for up to about eight steps at one k-point, with the channel's inner planes held, and lined up the two sides by the potentials at their atoms. The insulator's edges are medians over 6 cells of the glass alone, which PET-MAD quenched and r²SCAN relaxed. They are from PBE0 with 1/ε∞ of exact exchange, in one snapshot of PET-MAD's zero-point and 300 K vibrations. The channel's edges are HSE06's at r²SCAN's lattice, with the valence edge raised as spin–orbit coupling raises r²SCAN's. The code is our DFT code, but for the channel's lattice and spin–orbit shift and the glass's ε∞, which are VASP's. The optical permittivity is from r²SCAN in VASP.", "check_against_measurements": {"summary": "This method failed its check, against internal photoemission from one group on 12 channels and photoemission from seven groups on silicon. Between channels, a change in the insulator's conduction edge over the channel's valence edge was 0.68 eV off (root mean square), where 0.5 was allowed and predicting no change gives 0.70. A change of insulator was 0.69 eV off for electrons, against 0.64, and 0.87 for holes, against 0.92. Without silica, both were about twice as far off as predicting no change. Against internal photoemission, the conduction edges of insulators other than silica lay 0.5 eV too low on silicon, on average, and 0.5 eV too high on germanium. Barriers for holes were 0.7 eV too high on average, and Al₂O₃'s and HfO₂'s on silicon 0.9 to 2.3 eV too high. Nine of the alloy channels weren't compared, SiGe among them. The channel's gap, which the barrier for electrons subtracts, is unchecked, as are the density, the permittivity and the bonds.", "properties": {}}, "caveats": ["The potential feels no long-range field, and it sets where the ions near the interface end up, and so the interface's dipole. Melting eight pairs again in r²SCAN moved their mean barriers by up to 0.7 eV, and the standard errors leave that out.", "A stack has a gap if r²SCAN gives it over 0.3 eV at its one k-point. The others are averaged in, and the mean is unsound if they are the majority.", "By our own rule, a cell is partly crystallised if its cations' strongest Bragg peak is over half a perfect crystal's. Glassy ones have 0.15 to 0.4 of it, and some lie between.", "The hybrid's gaps of these glasses can miss those of real films by about 2 eV either way. Silica's is 9.9 eV against a measured 8.9 (Afanas'ev and Stesmans, 2000)."], "percent_of_stacks_with_a_gap": 100.0, "channel_gap_ev": 0.817, "values": {"electron_barrier_ev": 1.413, "hole_barrier_ev": 3.435, "insulator_gap_ev": 5.666, "density_g_cm3": 6.375, "optical_permittivity": 3.744}, "standard_errors_of_sampling": {"electron_barrier_ev": 0.123, "hole_barrier_ev": 0.099, "insulator_gap_ev": 0.117, "density_g_cm3": 0.117, "optical_permittivity": 0.077}, "standard_deviation_between_stacks_ev": 0.26, "with_the_glass_edges_from": {"r2scan": {"electron_barrier_ev": 0.61, "hole_barrier_ev": 2.454}, "hse06": {"electron_barrier_ev": 0.984, "hole_barrier_ev": 3.163}, "dielectric_dependent_pbe0_at_rest": {"electron_barrier_ev": 1.43, "hole_barrier_ev": 3.614}}, "partly_crystallised_but_counted_with_the_rest": {"stacks": "0 of 10", "cells_of_the_glass": "0 of 6"}, "definitions": "The barrier for holes is the channel's valence edge less the insulator's, and that for electrons is the insulator's conduction edge less the channel's. By our own rule, the glass's valence edge passes over one filled level for every 20 anions, which in oxides usually puts it 0.2 to 0.7 eV under the highest, and with nitrogen can put it further. Its conduction edge passes over up to as many empty levels that are spread over fewer than ten atoms.", "run_times": ["r²SCAN and HSE06 on the channel's crystal in our DFT code (8 atoms): 227 s on 16 vCPUs (AMD EPYC).", "melt, quench and vibrations of the glass with PET-MAD, 6 runs (99 atoms): 953 to 1,958 s each on 4 vCPUs (AMD EPYC, Intel Xeon).", "r²SCAN relaxation of the glass in our DFT code, 6 runs (99 atoms): 158 to 726 s each on 16 vCPUs (AMD EPYC, Intel Xeon).", "levels of the glass in our DFT code, once with HSE06 and twice with dielectric-dependent PBE0, 6 runs (99 atoms): 234 to 569 s each on 16 vCPUs (AMD EPYC, Intel Xeon).", "melt and quench of the insulator on the channel with PET-MAD, 10 runs (223 atoms): 582 to 955 s each on 16 vCPUs (Intel Xeon).", "r²SCAN relaxation of the stack in our DFT code, 10 runs (223 atoms): 179 to 916 s each on 16 vCPUs (AMD EPYC, Intel Xeon)."]}